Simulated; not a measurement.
{"formula": "Sc4Ir2Zn", "space_group": "R-3m", "property": "plasma frequency and Fermi velocity", "method": {"name": "r²SCAN", "program": "The DFT code and BoltzTraP2 26.3.1", "known_error": "In our tests on 28 metals, its plasma frequencies missed the measured ones by 13% in the median and were mostly too high, most of all in the magnets Fe and FeSn, at 1.7 and 2.6 times the measured."}, "notes": ["BoltzTraP2 interpolated the bands from 168 irreducible k-points. The sums over the Fermi surface are at 300 K, without spin–orbit coupling. The plasma frequency is Drude's, unscreened. All electrons are taken to have one mean free path λ, which isn't calculated. Correlations that make electrons heavier are left out."], "structure": {"cell": {"a": 4.582, "c": 21.922}, "sites": [["Sc", "6c", 0, 0, 0.1296], ["Sc", "6c", 0, 0, 0.381], ["Ir", "6c", 0, 0, 0.2532], ["Zn", "3a", 0, 0, 0]], "relaxed_in": "r²SCAN", "starting_structure": "a calculated one from the Alexandria database"}, "values": {"plasma_frequency_eV": 3.77, "rms_fermi_velocity_1e5_m_per_s": 3.92, "resistivity_times_mean_free_path_1e-16_ohm_m2": 14.1, "lowest_plasma_frequency_eV": 3.54, "highest_plasma_frequency_eV": 3.88, "resistivity_times_mean_free_path_along_best_axis_1e-16_ohm_m2": 13.4, "resistivity_times_mean_free_path_along_worst_axis_1e-16_ohm_m2": 15.8}, "ground_state": {"method": "r²SCAN", "program": "dft", "energy_above_hull_meV_per_atom": 15, "magnetic_order": "none"}, "notes_on_the_results": {"notes": ["The plasma frequency is 3.88 eV in the ab plane and 3.54 along c, with a root mean square of 3.77. On their own k-mesh, these sums have 0.67 states per eV and atom at the Fermi level.", "The resistivity times λ is 13.4 × 10⁻¹⁶ Ω m² in the ab plane and 15.8 along c, with a harmonic mean of 14.1."]}, "run_times": {"this_property": ["r²SCAN single point with band energies, 2 runs (7 atoms, 392 k-points): 12 s (bands at 58 k-points) and 17 s (bands at 168 k-points) on 4 vCPUs (AMD EPYC).", "r²SCAN single point with band energies (7 atoms, 392 k-points, bands at 320 k-points): 11 s on 16 vCPUs (AMD EPYC).", "BoltzTraP2, band interpolation and Boltzmann transport, 2 runs (7 atoms, 4 bands): 3 s (58 irreducible k-points) and 3 s (168 irreducible k-points) on 4 vCPUs (AMD EPYC).", "Together these used 5.3 vCPU-minutes."]}}